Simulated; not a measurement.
{"formula": "LaPTe", "space_group": "P2_1/m", "property": "Bader charges", "method": {"name": "r²SCAN+rVV10, with Bader's analysis of the density", "program": "our DFT code", "known_error": "In our tests on over 100 crystals, our DFT code's and VASP's mean charges of an element differed by 0.01 e in the median, and by about 0.3 e at most, in perchlorates, where our DFT code's match a calculation with all the electrons."}, "notes": ["A Bader charge is not an oxidation state: in a salt it's usually smaller, and in an alloy it also counts how the atoms share the space.", "Our own script averages the atoms' charges, and gives any maximum of the density on a bond between two like atoms of a non-metal or metalloid to those atoms.", "Electrons between the atoms, as in an electride, count as an atom's unless the density has a maximum there.", "The values leave out spin–orbit coupling."], "caution": "The crystal's structure or ground state is in some doubt; see the notes after the results.", "values": {"mean_charges_e": {"La": 1.65, "P": -0.66, "Te": -0.99}, "mean_basin_volumes_Å3": {"La": 21.7, "P": 24.5, "Te": 36.0}}, "structure": {"cell": {"a": 4.405, "b": 4.069, "c": 9.192, "beta": 94.19}, "sites": [["La", "2e", 0.2157, 0.25, 0.2479], ["P", "2e", 0.645, 0.25, 0.014], ["Te", "2e", 0.2623, 0.25, 0.627]], "relaxed_in": "r²SCAN+rVV10", "starting_structure": "a calculated one from the Alexandria database"}, "ground_state": {"method": "r²SCAN+rVV10", "program": "our DFT code", "energy_above_hull_meV_per_atom": 83, "magnetic_order": "none"}, "notes_on_the_results": {"notes": ["The remaining notes are on the crystal's structure and ground state.", "Another structure of this formula, one built by analogy with a form of LaPS, in space group Pnma, lies 68 meV per atom below the crystal."]}, "run_times": {"this_property": ["Our DFT code, r²SCAN+rVV10 single point with Bader charges (6 atoms, 528 k-points): 8 s on 16 vCPUs (Intel Xeon)."]}}